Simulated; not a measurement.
{"formula": "LiLaO2", "space_group": "P2_1/c", "property": "relaxed structure and formation energy", "method": {"name": "r²SCAN", "program": "dft", "known_error": "On oxides and halides in our tests, it missed measured formation enthalpies by 0.07 eV per atom and volumes by 1% on average. Its competing phases and elements may have used any of our builds. Put on one zero, their energies agreed within 0.13 meV per atom in nine of ten, but about one magnetic run in fifty ended in another state."}, "notes": ["A learned potential took the relaxation's first steps, and DFT finished it. No distortion of lower symmetry was looked for, except any that an order of spins or orbitals brings, so the crystal may be unstable against one.", "The hull is built from a list of measured and predicted phases of these elements, in the same method. Most of those were relaxed by a learned potential and then loosely by DFT, which in a few left the potential's cell as it was.", "A label such as O1 counts that element's sites, in the structure's order.", "The formation energy is relative to bcc Li, double hcp La and O₂ molecules.", "The relaxed crystal is itself among the listed phases, one from the Materials Project.", "The gap in r²SCAN is typically 20 to 30% too narrow, by our tests."], "values": {"formation_energy_eV_per_atom": -3.035, "energy_above_hull_meV_per_atom": 10, "cohesive_energy_eV_per_atom": 5.83, "band_gap_eV": 4.25, "gap_is_direct": false, "least_direct_gap_eV": 4.51, "density_g_per_cm3": 5.64, "volume_Å3_per_atom": 13.09, "magnetic_order": "none", "dimensions_of_bonding": 3, "is_polar": false, "nearest_neighbours_Å": {"Li–O": 1.91, "La–O": 2.41}, "neighbours": {"Li": "4 O at 1.91 to 2.14 Å [LiO₄, with angles of 88 to 134°]", "La": "7 O at 2.41 to 2.56 Å", "O1": "2 Li at 1.91 and 2.01 Å (151° apart) and 3 La (1 at 2.41, 1 at 2.48 and 1 at 2.52 Å)", "O2": "2 Li at 2.11 and 2.14 Å (99° apart) and 4 La at 2.49 to 2.56 Å"}, "shortest_distances_of_other_pairs_Å": {"Li–La": 2.76, "Li–Li": 3.23, "La–La": 3.69}, "lowest_mixture_of_other_formulas": [{"formula": "La2O3", "space_group": "P-3m1", "share_of_atoms": 0.625, "formation_energy_eV_per_atom": -3.683, "structure_is_from": "the Materials Project"}, {"formula": "Li2O", "space_group": "Fm-3m", "share_of_atoms": 0.375, "formation_energy_eV_per_atom": -1.982, "structure_is_from": "the Materials Project"}], "energy_above_that_mixture_meV_per_atom": 10}, "structure": {"cell": {"a": 5.858, "b": 6.205, "c": 5.891, "beta": 101.9}, "sites": [["Li", "4e", 0.167, 0.1431, 0.1948], ["La", "4e", 0.298, 0.5709, 0.1988], ["O", "4e", 0.0748, 0.6293, 0.7979], ["O", "4e", 0.4072, 0.239, 0.9857]], "relaxed_in": "r²SCAN", "before_relaxation": {"source": "a calculated one from the Materials Project", "space_group": "P2_1/c", "cell": {"a": 5.927, "b": 6.239, "c": 5.895, "beta": 102.9}, "sites": [["Li", "4e", 0.1549, 0.1389, 0.173], ["La", "4e", 0.3, 0.5684, 0.1942], ["O", "4e", 0.0718, 0.6322, 0.7917], ["O", "4e", 0.4129, 0.2394, 0.9866]]}}, "notes_on_the_results": {"notes": ["Through its 4 O, Li shares a face with 1 La, edges with 3 La, and corners with 4 Li (Li–O–Li 99 to 151°) and 5 La. Through its 7 O, La shares a face with 1 Li, edges with 3 Li and 7 La, and corners with 5 Li and 4 La.", "Another structure of this formula, one from the Materials Project in space group P2_1/c too but 18% larger in volume, lies 16 meV per atom above the crystal.", "No moments survive from a start with parallel spins.", "The band gap is indirect, from Γ to the zone-boundary point k = (0.5, 0, 0). The least direct gap lies at a point near k = (0.5, 0.07, 0). Here k is in the reciprocal axes of the conventional cell."]}, "run_times": {"relaxation_and_ground_state": ["r²SCAN single point, 2 runs (16 atoms): 6 s (40 k-points, spin-polarised) and 10 s (180 k-points) on 4 vCPUs (AMD EPYC).", "r²SCAN relaxation (16 atoms, 40 k-points, 7 steps): 10 s on 4 vCPUs (Intel Xeon 6975P-C).", "r²SCAN single point with band energies, 3 runs (16 atoms, 40 k-points): from 11 s (bands at 35 k-points) to 20 s (bands at 24 k-points) on 4 vCPUs, summing to 51 s.", "Together these used 5.1 vCPU-minutes."]}}